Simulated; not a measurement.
{"formula": "Ca3Ag3Al8", "space_group": "Immm", "property": "orbital make-up of the electronic states", "method": {"name": "r²SCAN, with Löwdin's projections of the states", "program": "our DFT code", "known_error": "In our tests on 61 crystals, our DFT code and VASP agreed within 0.05 eV on a centre and 1 point on a share nine times in ten, but another choice of orbitals often changes a share by 10 to 60% of itself, and typically moves a centre by 0.1 eV, or by 0.3 for an early metal's d and 0.7 for a metal's p."}, "notes": ["Our DFT code projects the states on free atoms' orbitals, made orthogonal by Löwdin's method, and our own script averages over energy, so counts and shares are approximate.", "A shell's centre is the mean energy of the middle 80% of its filled states, over all its element's atoms, and its marks are the means around their 10% and 90% points. Its count includes its share of the bonds, so a formally empty shell has one too.", "Energies are from the Fermi level, and states are counted down to −12 eV, or −17 for Al 3p. A shell may have gaps between its marks, so its centre is a mean and needn't be a level. Weight in a distant band can pull a mark far out, and the centre too.", "Densities of states are of both spins, and are converged to about 5%, except beside narrow peaks and in dips. Those at the Fermi level are averaged over about 0.1 eV, so beside a steep edge they take in its tail.", "The rest of the states lies in shells that aren't named, such as most elements' outer s, or in no orbital, as between the atoms. Most metals' empty p shells aren't projected on, so their neighbours' counts and shares take in part of that weight.", "The empty d shell of Ca is projected on for the shares, and not for the counts.", "The d shell of Ca is wide enough to take in part of the neighbours' states, so its weight at the Fermi level can be too high."], "structure": {"cell": {"a": 4.401, "b": 10.127, "c": 12.664}, "sites": [["Ca", "2a", 0, 0, 0], ["Ca", "4i", 0, 0, 0.3045], ["Ag", "2d", 0.5, 0, 0.5], ["Ag", "4h", 0, 0.2035, 0.5], ["Al", "8l", 0, 0.2809, 0.1315], ["Al", "8l", 0, 0.3673, 0.3373]], "relaxed_in": "r²SCAN", "starting_structure": "a calculated one from the Alexandria database"}, "values": {"filled_shells": {"Ag 4d": {"electrons_per_atom": 9.8, "centre_eV": -5.54, "lower_mark_eV": -6.4, "upper_mark_eV": -4.4}, "Al 3p": {"electrons_per_atom": 2.6, "centre_eV": -2.81, "lower_mark_eV": -6.6, "upper_mark_eV": -0.6}}, "states_at_the_fermi_level_per_eV_per_atom": 0.26, "mean_states_per_eV_per_atom_in_ranges_from_the_fermi_level": {"−1.5 to 0 eV": 0.42, "−0.3 to 0 eV": 0.3, "0 to 0.3 eV": 0.25, "0 to 1.5 eV": 0.31}, "shares_at_the_fermi_level_percent": {"Al 3p": 53, "Ca 3d": 24, "Ag 4d": 3, "the rest": 20}, "states_at_the_fermi_level_per_eV_per_atom_of_its_element": {"Ca 3d": 0.3, "Ag 4d": 0.039, "Al 3p": 0.25}}, "ground_state": {"method": "r²SCAN", "program": "our DFT code", "energy_above_hull_meV_per_atom": 30, "magnetic_order": "none"}, "notes_on_the_results": {"notes": ["Within 1.5 eV of the Fermi level the density of states, per eV and atom and averaged over about 0.1 eV, is highest (0.54) at −1.10 eV. Within 1.5 eV of the Fermi level it is lowest (0.24) at +0.45 eV."]}, "run_times": {"this_property": ["Our DFT code, r²SCAN single point with density of states, 2 runs (14 atoms, 9×9×9 k-mesh, 16×16×16 k-mesh for the density of states): 63 to 73 s each on 16 vCPUs (AMD EPYC).", "Of these, the runs added for the analysis of the shells (methods run: r²SCAN) used 17 vCPU-minutes.", "Of these, the runs added for the analysis of the Fermi level (methods run: r²SCAN) used 19 vCPU-minutes.", "A calculation may also rest on runs that weren't added for it."]}}